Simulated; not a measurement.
{"formula": "Mg2(PO4)Cl", "space_group": "Pna2_1", "property": "electric field gradients and quadrupole couplings", "method": {"name": "r²SCAN", "program": "dft", "known_error": "In our tests on 74 crystals, 83 quadrupole couplings of various elements lay typically 10% from the measured ones, and within 25% four times in five, though small ones can be far off."}, "notes": ["The gradients are for atoms at rest. Vzz is the tensor's principal value of largest size. A coupling is the size of eQVzz/h, for the isotope's tabulated quadrupole moment Q (Stone, IAEA, INDC(NDS)-0833, 2021). A site's number counts its element's sites in the structure's order.", "The remaining notes are on the crystal's structure and ground state.", "The gap in r²SCAN is typically 20 to 30% too narrow, by our tests."], "structure": {"cell": {"a": 10.961, "b": 7.913, "c": 4.812}, "sites": [["Mg", "4a", 0.1213, 0.0978, 0], ["Mg", "4a", 0.1276, 0.6644, 0.007], ["P", "4a", 0.167, 0.88, 0.4516], ["O", "4a", 0.0425, 0.8781, 0.2945], ["O", "4a", 0.1521, 0.8808, 0.7679], ["O", "4a", 0.2305, 0.0405, 0.3457], ["O", "4a", 0.2335, 0.7215, 0.3465], ["Cl", "4a", 0.0623, 0.3775, 0.2544]], "relaxed_in": "r²SCAN", "starting_structure": "a calculated one from the Materials Project"}, "values": {"sites": {"Mg1": {"Vzz_1e21_V_per_m2": -1.64, "asymmetry": 0.28, "isotope": "25Mg", "quadrupole_coupling_size_MHz": 7.91, "highest_NQR_line_MHz": 2.34}, "Mg2": {"Vzz_1e21_V_per_m2": -1.18, "asymmetry": 0.55, "isotope": "25Mg", "quadrupole_coupling_size_MHz": 5.67, "highest_NQR_line_MHz": 1.62}, "P": {"Vzz_1e21_V_per_m2": 1.14, "asymmetry": 0.41}, "O1": {"Vzz_1e21_V_per_m2": 7.77, "asymmetry": 0.27, "isotope": "17O", "quadrupole_coupling_size_MHz": 4.81, "highest_NQR_line_MHz": 1.42}, "O2": {"Vzz_1e21_V_per_m2": 9.09, "asymmetry": 0.41, "isotope": "17O", "quadrupole_coupling_size_MHz": 5.62, "highest_NQR_line_MHz": 1.64}, "O3": {"Vzz_1e21_V_per_m2": 8.25, "asymmetry": 0.47, "isotope": "17O", "quadrupole_coupling_size_MHz": 5.11, "highest_NQR_line_MHz": 1.47}, "O4": {"Vzz_1e21_V_per_m2": 8.43, "asymmetry": 0.45, "isotope": "17O", "quadrupole_coupling_size_MHz": 5.22, "highest_NQR_line_MHz": 1.51}, "Cl": {"Vzz_1e21_V_per_m2": -6.77, "asymmetry": 0.3, "Vzz_axis": "at 79° to its shortest bond (to Mg)", "isotope": "35Cl", "quadrupole_coupling_size_MHz": 13.4, "highest_NQR_line_MHz": 6.78}}}, "ground_state": {"method": "r²SCAN", "program": "dft", "energy_above_hull_meV_per_atom": 3, "magnetic_order": "none"}, "notes_on_the_results": {"notes": ["By Löwdin's projections, Cl's p orbital along the axis of Vzz holds 1.97 electrons, and the two across it 1.90 each on average. These counts move charge from anions to cations, so they compare only between sites with like neighbours, and to about 0.03 electron. In our tests an imbalance of under 0.2 electron followed the gradient poorly."]}, "run_times": {"this_property": ["r²SCAN single point with electric field gradients (32 atoms, 96 k-points): 19 s on 16 vCPUs (AMD EPYC).", "r²SCAN single point (32 atoms, 96 k-points): 22 s on 16 vCPUs (AMD EPYC).", "Together these used 11 vCPU-minutes."]}}